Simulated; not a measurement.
{"molecule": "Rh(MeCp)(C2H4)2", "what": "The cross section and rate for the ionisation of bis(ethylene)(methylcyclopentadienyl)rhodium by electrons, with its polarisability, in the gas", "formula": "C10H15Rh", "ligands": {"MeCp": "methylcyclopentadienyl", "C2H4": "ethylene"}, "about": "Each species is calculated as one molecule in vacuum, in its lowest form found. Molecules are chosen to fill series, and some have never been made.", "series": ["The ions of Rh(C2H4)2X, in the gas", "The ions of Rh(MeCp)(C2H4)ₙ, in the gas"], "method": {"structure": "The lowest form found of the neutral, a singlet, from starts that the learned potential OrbMol-v2 proposed. It was relaxed in ωB97X-D3(BJ), in PySCF.", "cross_section": "The binary-encounter-Bethe (BEB) model of Kim and Rudd (Phys. Rev. A 50, 3954), a formula with no fitted constant, on the binding and kinetic energies of Hartree–Fock orbitals from PySCF 2.15.1. Those are in def2-TZVP. The level with the largest share (98%) of the orbital that ωB97X-D3(BJ)'s ion lacks is moved to ωB97M-V's vertical ionisation energy, as is any that lies above that, and the others keep Hartree–Fock's energies, which are often too deep. The rates depend strongly on those levels, so they're rougher than the peak. It's the total over all the ions that a collision gives, but leaves out excitation followed by autoionisation. Orbitals of like energies are listed together. Atoms beyond Ne have that basis uncontracted, and SBKJC core potentials, after Huo and Kim (Chem. Phys. Lett. 319, 576). Ionisation from those cores is left out.", "on_G₀W₀'s_levels": "The same sum, on ωB97X-D3(BJ)'s orbitals in that basis, with their binding energies from PySCF's G₀W₀ (density-fitted, by analytic continuation), and with no level moved. Each estimates a band of the photoelectron spectrum, without spin–orbit coupling, though beyond about 20 eV a real band often breaks up into satellites. Levels that DFT puts deeper than 40 eV only keep DFT's energies, and are marked so. A level's make-up is Löwdin's, in the free atoms' orbitals.", "dipole_and_polarisability": "ωB97M-V without its VV10 term, in PySCF, with all electrons in x2c-TZVPPall and diffuse functions. The polarisability is the electronic part alone, from the dipole in small static fields."}, "checks_against_measurements": ["On 1 measured peak cross section of a transition metal's compound, BEB on Hartree–Fock's levels is off by 0.30 Å² (2.0%), but that is too few to judge. BEB on G₀W₀'s levels is off by 9.7%.", "The rates, and the cross sections away from the peak, aren't checked.", "On 23 measured first photoelectron bands of transition metals' compounds (mostly closed shells), G₀W₀ is off by a mean of 0.25 eV (2.6%) and at most 0.7 eV, which passes the limit of 5% that was set beforehand. Their deeper levels aren't checked.", "On 16 measured polarisabilities (of hydrides, halides, three metallocenes and OsO4), ωB97M-V is off by a mean of 0.31 Å³ (3.6%), which passes the limit of 6% that was set beforehand, as do its trends. It had no case like this one, so this counts as unchecked."], "vertical_ionisation_energy_eV": {"ωB97M-V": 7.28, "PBE0-D3(BJ)": 7.19, "r²SCAN-D4": 7.17, "B2GP-PLYP-D3(BJ)": 7.28}, "Hartree–Fock_orbitals_[binding_eV,kinetic_eV,electrons]": [[7.3, 36.7, 2, "moved to the ionisation energy"], [8.9, 31.5, 2], [10.3, 61.6, 2], [10.6, 57.4, 2], [10.6, 63.4, 2], [11.1, 40.8, 2], [11.1, 49.4, 2], [11.8, 53.4, 2], [13.1, 31.1, 2], [13.7, 35.5, 2], [13.9, 28.6, 2], [14.2, 37.3, 2], [14.3, 29.9, 2], [14.8, 35.2, 2], [15.5, 33.2, 4], [15.8, 28.5, 4], [16.0, 32.4, 2], [16.5, 25.9, 2], [17.7, 25.5, 2], [18.7, 31.7, 2], [19.8, 33.1, 2], [20.3, 35.2, 2], [21.3, 34.5, 2], [21.8, 32.8, 2], [24.6, 39.0, 2], [26.3, 41.3, 2], [27.7, 38.5, 6], [32.0, 38.2, 2], [64.1, 64.9, 6], [101.6, 43.3, 2], [305.6, 435.9, 20]], "BEB_cross_section_Å²": {"8 eV": 0.184, "10 eV": 0.9, "12 eV": 2.23, "15 eV": 5.0, "20 eV": 10.9, "30 eV": 20.0, "50 eV": 27.6, "70 eV": 29.3, "100 eV": 28.6, "200 eV": 22.9, "500 eV": 13.5, "1000 eV": 8.2}, "its_peak": {"eV": 75, "Å²": 29.3}, "BEB_rate_coefficient_for_Maxwellian_electrons_m³_per_s": {"kT = 2 eV": {"value": 1.3e-15, "with_the_methods'_highest_and_lowest_ionisation_energies": [1.3e-15, 1.3e-15]}, "kT = 3 eV": {"value": 7.9e-15, "with_the_methods'_highest_and_lowest_ionisation_energies": [7.8e-15, 8e-15]}, "kT = 5 eV": {"value": 4.3e-14, "with_the_methods'_highest_and_lowest_ionisation_energies": [4.3e-14, 4.4e-14]}, "kT = 10 eV": {"value": 2.1e-13, "with_the_methods'_highest_and_lowest_ionisation_energies": [2.1e-13, 2.1e-13]}}, "on_G₀W₀'s_levels": {"G₀W₀_levels_[binding_eV,kinetic_eV,electrons,make-up]": [[7.2, 40.0, 2, "78% C 2p"], [8.0, 62.3, 2, "69% Rh 4d, 25% C 2p"], [8.4, 66.1, 2, "72% Rh 4d, 20% C 2p"], [8.6, 41.2, 2, "73% C 2p, 21% Rh 4d"], [8.9, 62.1, 2, "73% Rh 4d, 20% C 2p"], [10.0, 48.4, 2, "51% C 2p, 42% Rh 4d"], [10.4, 35.9, 2, "80% C 2p"], [10.6, 44.5, 2, "66% C 2p, 27% Rh 4d"], [12.0, 31.8, 2, "50% C 2p, 44% H 1s"], [12.6, 36.0, 2, "71% C 2p, 26% H 1s"], [12.8, 28.6, 2, "53% C 2p, 43% H 1s"], [12.9, 39.0, 2, "85% C 2p"], [13.1, 29.1, 2, "74% C 2p"], [13.5, 35.8, 2, "74% C 2p, 22% H 1s"], [13.9, 35.1, 2, "67% C 2p, 26% H 1s"], [14.3, 32.8, 4, "64% C 2p, 25% H 1s"], [14.5, 28.0, 2, "71% C 2p, 21% H 1s"], [14.5, 30.8, 2, "63% C 2p, 29% H 1s"], [15.0, 26.6, 2, "69% C 2p, 24% H 1s"], [15.9, 25.1, 2, "65% C 2p, 26% H 1s"], [16.8, 33.1, 2, "59% C 2p, 21% H 1s"], [17.7, 32.6, 2, "51% C 2p, 25% H 1s"], [18.1, 36.0, 2, "49% C 2p, 25% C 2s"], [18.7, 35.4, 2, "34% C 2s, 33% H 1s"], [19.2, 33.6, 2, "36% H 1s, 35% C 2s"], [21.4, 39.9, 2, "46% C 2s, 29% C 2p"], [22.5, 42.1, 2, "55% C 2s, 30% C 2p"], [23.6, 39.6, 4, "62% C 2s, 21% H 1s"], [23.9, 38.7, 2, "57% C 2s, 23% C 2p"], [27.0, 38.8, 2, "63% C 2s, 24% C 2p"], [56.4, 65.2, 6, "98% Rh 4p", "DFT's"], [89.7, 43.9, 2, "95% Rh 4s", "DFT's"], [279.7, 435.5, 20, "99% C 1s", "DFT's"]], "BEB_cross_section_Å²": {"8 eV": 0.185, "10 eV": 1.52, "12 eV": 3.55, "15 eV": 7.5, "20 eV": 14.9, "30 eV": 25.4, "50 eV": 33.4, "70 eV": 34.8, "100 eV": 33.6, "200 eV": 26.5, "500 eV": 15.5, "1000 eV": 9.37}, "its_peak": {"eV": 71, "Å²": 34.8}, "BEB_rate_coefficient_for_Maxwellian_electrons_m³_per_s": {"kT = 2 eV": 2e-15, "kT = 3 eV": 1.2e-14, "kT = 5 eV": 6e-14, "kT = 10 eV": 2.7e-13}, "agreement": "Its first level, at 7.24 eV, is 1% below ωB97M-V's vertical ionisation energy without its spin–orbit shift. Its peak is 19% above that on Hartree–Fock's levels, and its rate at kT = 3 eV is 47% above theirs."}, "in_ωB97M-V": {"dipole_moment_D": 1.04, "mean_polarisability_Å³": 22.1}, "atoms_in_ωB97X-D3(BJ)_Å": "Rh 0.000 0.000 0.000; C -0.131 1.520 1.645; C 0.201 0.251 2.206; C -0.580 -0.500 3.244; C 1.498 -0.129 1.698; C 1.938 0.866 0.800; C 0.907 1.866 0.725; H -1.029 2.099 1.858; H -0.525 -1.587 3.076; H -1.639 -0.204 3.232; H -0.183 -0.298 4.253; H 2.033 -1.042 1.960; H 2.871 0.864 0.239; H 0.948 2.772 0.120; C -1.590 -1.375 0.052; C -0.382 -2.061 -0.214; H -2.322 -1.231 -0.748; H -2.027 -1.403 1.055; H -0.179 -2.450 -1.215; H 0.118 -2.612 0.590; C -0.835 0.806 -1.755; C 0.356 0.111 -2.071; H -0.832 1.899 -1.700; H -1.806 0.377 -2.019; H 0.306 -0.855 -2.582; H 1.279 0.670 -2.259", "run_times": ["ωB97X-D3(BJ) relaxations of a neutral species, with its vibrations, and its single points in four functionals and with spin–orbit coupling, and its ions at that structure, its Hartree–Fock orbitals and its dipole in small fields, in PySCF (26 atoms): 1,726 s on 16 vCPUs (Intel Xeon).", "ωB97X-D3(BJ) single points of a neutral and its cation, with the neutral's Hartree–Fock orbitals and G0W0 levels, in PySCF (26 atoms): 291 s on 16 vCPUs (Intel Xeon)."]}